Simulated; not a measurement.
{"fragment": "SiH2F", "formula": "SiH2F", "face": "NiSi(111)", "about": "Part of a network of reactions for the thermal atomic layer deposition of NiSi on itself. The slab was cut from the crystal at rev-vdW-DF2's lattice (a = 5.156, b = 3.364, c = 5.600 Å), and is 8.2 Å thick, with its lowest 57% of atoms held and Ni and Si outermost. In rev-vdW-DF2 it had the lowest surface energy, by only 1 to 3%, of 39 endings of 9 low-index faces that aren't polar, each in its smallest cell, at chemical potentials midway between those of the film's equilibria with its two neighbouring solids. In rev-vdW-DF2's tests of this slab with Cl, CO and an adatom, a finer k-mesh than the energies' moved an energy of adsorption by up to 0.01 eV (0.8%), a wider cell (where the site was the same) by 0.009 eV (0.7%), and more held layers by 0.03 eV (2.3%), where the percentages are of those energies' mean size.", "method": "Plane-wave PAW DFT. rev-vdW-DF2 made the structures and vibrations, from starts that learned potentials proposed, and r²SCAN+rVV10, optB88-vdW and RPBE are single points on those structures. optB88-vdW is close kin to rev-vdW-DF2, so their agreement shows little, and RPBE has no dispersion, so it binds large fragments too weakly. A star marks what is adsorbed. Each fragment is alone in its cell on a clean face, where a film that grows is crowded and rough. Energies are electronic, with no zero-point energy unless they say so. The slab is Ni42Si48, with its lowest 51 atoms held, in a cell of 1.16 nm² by 25 Å, with a dipole correction. Its k-mesh is 2×2 shifted for structures and 3×3 shifted for energies, which are extrapolated from a Gaussian smearing of 0.2 eV. Each energy had a search for lower electronic states. rev-vdW-DF2's also tested for a magnet, and the other methods have spin only where it found one. Free molecules and solids were relaxed in rev-vdW-DF2 too, in cells and meshes of their own, and each method has one cutoff for them and the slab. Atoms count as bonded within 1.22 times the sum of their covalent radii plus 0.1 Å, and hollows of different stacking aren't told apart. Wavenumbers are with the slab held still, so by the reduced mass the stretch of a bond to one of its atoms is too low, by up to about half where that atom is much the lighter.", "search": "The learned potential PET-MAD relaxed 40 starts, which were made by docking it at random sites. It then tried 16 changes to the lowest. Another learned potential relaxed 96 more starts. DFT relaxed 5 of the proposed structures.", "known_errors": ["Against 9 binding energies of H, O and small molecules on Ru, Rh and Ir, derived from measurements, the mean absolute error was 0.33 eV (29% of the mean size) in rev-vdW-DF2, 0.49 (43%) in r²SCAN+rVV10, 0.33 (29%) in optB88-vdW and 0.29 (25%) in RPBE. In rev-vdW-DF2, all of them were too strong. RPBE's error is mostly that of NH₃ and two alkanes, which it binds too weakly or not at all. In rev-vdW-DF2, 7 differences between them of over 0.2 eV (0.61 on average) were 25% off, and 100% had the right sign. So rev-vdW-DF2 missed our pass mark (0.2 eV and 25%, with differences under 50% off and 85% right in sign). Trends between faces are barely tested. No measured case had a halogen, a precursor or a large ligand, or was on Mo or a compound.", "A random 75 early fragments were searched again, about three times as hard and from another seed. In rev-vdW-DF2 that found a state over 0.1 eV lower (3% of a mean formation energy) in 6 of them, by at most 0.8 eV. The larger ones among them had had about 50 to 65 starts on PET-MAD, where later ones have 112."], "first_starts_that_became_something_else_on_PET-MAD": {"SiH* + F* + H*": 1, "SiH2* + F*": 1}, "formation_energy_eV": {"reaction": "HF(g) + SiH4(g) → SiH2F* + 1.5 H2(g)", "rev-vdW-DF2": -1.96, "r²SCAN+rVV10": -2.12, "optB88-vdW": -2.05, "RPBE": -1.48, "range": "0.64 eV, 34% of their mean size (0.16 eV without RPBE)", "signs": "agree"}, "in_rev-vdW-DF2": {"bonded": "Si to 1 Si", "bonds_to_the_slab_Å": {"Si2–Si(s)": [2.35]}, "own_bonds_Å": {"F1–Si2": 1.62, "Si2–H3": 1.49, "Si2–H4": 1.49}, "bader_charge_e": -0.01, "bader_charges_e": {"F1": -0.87, "Si2": 2.15, "H3": -0.65, "H4": -0.65}, "work_function_eV": {"clean": 4.92, "with_it": 5.0}, "largest_move_of_a_slab_atom_Å": 0.08, "wavenumbers_cm-1": "35 41 85 155 299 453 694 797 817 898 2133 2155", "poses_and_their_eV_above_it_on_the_structures_mesh": [["Si to 1 Si", 0.0], ["Si to 1 Ni and 1 Si; H to 1 Ni", 0.1]], "structure_Å": "F1 0.00 0.00 2.65; Si2 0.51 -1.50 2.32; H3 -0.59 -2.44 2.70; H4 1.72 -1.76 3.16; Si(s) 1.05 -1.63 0.04"}, "run_times": ["a search for a fragment's poses with the learned potential PET-MAD (94 atoms): 228 s on 16 vCPUs (AMD EPYC).", "relaxations with a learned potential, and not DFT (94 atoms): 13 s on one shared H100.", "rev-vdW-DF2 relaxation of a slab, 6 runs (90 to 94 atoms): 40 to 103 s each on 16 vCPUs (AMD EPYC).", "rev-vdW-DF2 single point on a slab, with a search for lower electronic states, 3 runs (90 to 94 atoms): 27 to 487 s each on 16 vCPUs (AMD EPYC).", "r²SCAN+rVV10 single point on a slab, with a search for lower electronic states, 2 runs (90 to 94 atoms): 126 to 239 s each on 16 vCPUs (AMD EPYC).", "optB88-vdW single point on a slab, with a search for lower electronic states, 2 runs (90 to 94 atoms): 44 to 101 s each on 16 vCPUs (AMD EPYC).", "RPBE single point on a slab, with a search for lower electronic states, 2 runs (90 to 94 atoms): 29 to 47 s each on 16 vCPUs (AMD EPYC).", "rev-vdW-DF2 force constants of an adsorbate by finite differences in the DFT code (94 atoms): 557 s on 16 vCPUs (AMD EPYC)."]}